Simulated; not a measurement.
{"formula": "AlNb3(AsO4)6", "space_group": "R3", "property": "band gap under pressure", "method": {"name": "r²SCAN, from cells of slightly less and more volume with the shape and atoms relaxed, at 0 K", "program": "dft", "known_error": "In our tests of r²SCAN on nine mostly stiff crystals without moments, the gap's dE/d ln V was on average 1.0 eV from the measured one and its dE/dP 7 meV per GPa, though a soft crystal's error per GPa can be many times that."}, "notes": ["The remaining notes are on the crystal's structure and ground state.", "In a wide-gap oxide of Ti, V, Nb, Ta, Mo or W, the gap in r²SCAN is typically 0 to 15% below the measured edge of absorption, by our tests."], "caution": "Some of these results are doubtful; see the notes after them.", "values": {"gap_slope_with_pressure_meV_per_GPa": -7.3, "gap_slope_with_log_volume_eV": 0.28, "least_direct_gap_slope_with_log_volume_eV": 0.34, "hydrostatic_bulk_modulus_GPa": 38.8}, "structure": {"cell": {"a": 8.75, "c": 23.016}, "sites": [["Al", "3a", 0, 0, 0.0011], ["Nb", "3a", 0, 0, 0.2171], ["Nb", "3a", 0, 0, 0.4968], ["Nb", "3a", 0, 0, 0.7113], ["As", "9b", 0.0091, 0.735, 0.1013], ["As", "9b", 0.0161, 0.2951, 0.6078], ["O", "9b", 0.0208, 0.1943, 0.5457], ["O", "9b", 0.0692, 0.8537, 0.7556], ["O", "9b", 0.0882, 0.8837, 0.0491], ["O", "9b", 0.1579, 0.4773, 0.9317], ["O", "9b", 0.1548, 0.6665, 0.1128], ["O", "9b", 0.1608, 0.6834, 0.8323], ["O", "9b", 0.196, 0.4608, 0.3264], ["O", "9b", 0.2035, 0.0834, 0.9541]], "relaxed_in": "r²SCAN", "starting_structure": "a guess, made by putting other elements into another crystal's structure, and relaxing or resizing it with learned potentials"}, "ground_state": {"method": "r²SCAN", "program": "dft", "energy_above_hull_meV_per_atom": 0, "band_gap_eV": 3.73, "magnetic_order": "none"}, "notes_on_the_results": {"notes": ["With 2% less and more volume (steps of 0.02 in ln V), and the shape and atoms relaxed, the pressure changes by +0.79 and −0.76 GPa, which is a bulk modulus of 38.8 GPa. Each 1% of volume changes a by 0.27% and c by 0.47%.", "The r²SCAN gap changes by −8 meV when squeezed and by +3 meV when stretched, so dE/d ln V is 0.28 eV and dE/dP is −7.3 meV per GPa. The two sides differ, so that slope is rough.", "The least direct gap changes by −10 meV when squeezed and by +3 meV when stretched, so its dE/d ln V is 0.34 eV and its dE/dP is −8.8 meV per GPa. The two sides differ, so that slope is rough.", "A slope of under 1 eV in the volume is within the method's error, so even its sign is unsure."]}, "run_times": {"this_property": ["r²SCAN relaxation in a fixed cell, 5 runs (34 atoms, 98 k-points): from 44 s (4 steps) to 77 s (7 steps) on 16 vCPUs (AMD EPYC), summing to 5.2 min.", "r²SCAN single point with band energies, 3 runs (34 atoms, 25 k-points, bands at 31 k-points): 19 to 20 s each on 16 vCPUs (AMD EPYC), summing to 58 s.", "Together these used 98 vCPU-minutes."]}}